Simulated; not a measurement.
{"formula": "BN", "space_group": "P6_3/mmc", "property": "point defect", "of": {"defect": "Be on B's site"}, "method": {"name": "r²SCAN+rVV10 supercell at one k-point, searched from several starting structures in PBEsol, corrected for its size, and set against HSE06's band edges", "program": "VASP 6.6.1, with our DFT code for the band edges and the permittivity, and pydefect 0.10.1 for the correction", "known_error": "Twenty-four acceptors' levels were 0.26 eV from measured ones on average, and mostly too deep; formation energies were 0.5 eV off for Schottky and Frenkel pairs, nearly all in halides, and a like calculation of neutral oxygen vacancies was 0.8 eV off."}, "notes": ["Charges from +3 to −1 were calculated, in a supercell of 96 atoms whose images lie 10.0 Å apart. There, at one mean-value k-point, away from Γ, VASP relaxed 14 defect structures with PBEsol, and then, with r²SCAN+rVV10, the best at each charge that the defect held. A relaxation stops, often at its first step in the second functional, once it is predicted to gain under 4 meV more in the first or 8 meV in the second, and that gain is counted. One that runs out of steps may have up to 50 meV left. The size correction (after Kumagai and Oba) uses a static permittivity of 3.0 to 6.3 by axis.", "Only the nearest neighbours are listed, so longer bonds may be left out.", "The remaining notes are on the crystal's structure and ground state.", "A crystal with this formula and space group has been made, but this one began from another, predicted structure, and needn't have the same arrangement of atoms.", "The gap in r²SCAN+rVV10 is typically 20 to 30% too narrow, by our tests."], "caution": "Some of these results are doubtful; see the notes after them.", "values": {"stable_charges": null, "transition_levels": null, "formation_energy_with_fermi_level_at_valence_band_top_eV": null, "formation_energy_with_fermi_level_in_mid_gap_eV": null}, "structure": {"cell": {"a": 2.5, "c": 6.587}, "sites": [["B", "2b", 0, 0, 0.25], ["N", "2c", "1/3", "2/3", 0.25]], "relaxed_in": "r²SCAN+rVV10", "starting_structure": "a calculated one from the Alexandria database"}, "ground_state": {"method": "r²SCAN+rVV10", "program": "our DFT code", "energy_above_hull_meV_per_atom": 0, "magnetic_order": "none"}, "notes_on_the_results": {"notes": ["The band edges are HSE06's, by our DFT code, 4.9 eV apart. Aligned by the mean electrostatic potential, HSE06's valence-band top lies 0.53 eV below r²SCAN+rVV10's, and its conduction-band bottom 0.19 eV above r²SCAN+rVV10's, whose gap is 4.16 eV with the supercell's settings. Unless it is said below, a deep level stays put while those edges move, so its depth changes by that edge's shift.", "The defect's levels aren't settled, since at a charge of +3 the whole cell rearranged. Started from the same rearrangement, the perfect supercell falls by 0.16 eV in PBEsol, so at the search's rough settings the crystal itself isn't stable.", "The study goes on without counting those runs of the defect, so none of the numbers below is settled. That leaves no calculated state at a charge of +3, though one there may be stable. It may lie far lower, so any formation energy below may be far too high, and any charge beyond those that were calculated is a guess. As the Fermi level rises through the gap, the defect's charge goes from 0 to −1. (0/−1) lies 1.13 eV above the valence-band top and 3.74 eV below the conduction-band bottom: its hole traps itself on a single N (one with 2 B and 1 Be neighbours). That comes from the closed shell's own orbital, counted from the band edge, which avoids the self-interaction that spreads such a carrier. This level moves with that edge, so HSE06's shift is no part of its depth. In our tests a carrier that spreads this far over its neighbours came out 0.2 to 0.3 eV too deep in a cell of the usual size.", "At a charge of −1, it has 3 N at 1.54 Å, where B had 3 N at 1.44 Å. At a charge of 0 the defect has the trapped hole. 44% of its orbital is on one N. The N's 2 bonds to B, of 1.40 Å, lengthen by 0.04 Å, and its bond to Be, of 1.54 Å, lengthens by 0.03 Å.", "Formation energy, not settled: 1.81 eV with the Fermi level in mid-gap (3.12 eV at the valence-band top and −0.62 eV at the conduction-band bottom), under the conditions of growth that favour the defect most, with chemical potentials, counted from the elements at 0 K, of −1.41 eV for Be and −1.78 eV for B, in equilibrium with N₂ gas at 1000 K and 1 bar and solid Be₃N₂ from the Materials Project. Where the energy is below zero, the defect would form until it had moved the Fermi level.", "At a charge of 0 the defect can capture an electron from the conduction-band bottom, which frees 3.74 eV. Its luminescence isn't settled, since its levels aren't, so these numbers are only for information. The atoms then move, by 0.3 amu^½ Å in mass-weighted distance, and give 0.28 eV to phonons, so the emission peaks at 3.47 eV. Of that relaxation, 0.12 eV is the correction for the cell's size, mostly for the ions' polarisation beyond it. The motion and its forces are only those within the cell. By the forces that set off that motion, the phonons' mean energy is 164 meV, and so the Huang–Rhys factor is 1.7. That makes the band 0.50 eV wide at half its height in the cold, and 0.50 eV at 300 K. The two states' parabolas cross 10.8 eV up, which is the classical barrier to capture without light. Any error in HSE06's gap passes into these energies.", "At a charge of +3 at least one starting structure didn't settle, or rearranged the whole cell, and is left out."]}, "run_times": {"this_property": ["Our DFT code, r²SCAN single point, 2 runs (4 atoms): 3 s (324 k-points) and 4 s (1,350 k-points) on 4 vCPUs (AMD EPYC).", "Our DFT code, r²SCAN single point with band energies, 4 runs (4 atoms, 324 k-points): from 3 s (bands at 15 k-points) to 5 s (bands at 158 k-points) on 4 vCPUs (AMD EPYC), summing to 15 s.", "Our DFT code, HSE06 single point with band energies (4 atoms, 192 k-points, bands at 5 k-points): 9 s on 16 vCPUs (AMD EPYC).", "Our DFT code, r²SCAN single point with band energies (4 atoms, 720 k-points, bands at 4 k-points): 4 s on 4 vCPUs (AMD EPYC).", "Our DFT code, r²SCAN DFPT Γ-point phonons, permittivity and Born charges with their ground state (4 atoms, 324 k-points, further k-points of its own for the field's response): 11 s on 4 vCPUs (AMD EPYC).", "pydefect, finite-size charge corrections, 17 runs: 3 to 5 s each on 4 vCPUs (AMD EPYC), summing to 61 s.", "Its runs, timed or not, include those on the perfect crystal, and any on an element, but not those behind its hull of competing phases."]}}